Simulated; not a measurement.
{"formula": "Ag2VSe4", "space_group": "P-42m", "property": "lattice thermal conductivity", "of": {"temperature_K": 300}, "method": {"name": "the phonons' Boltzmann equation with three-phonon, four-phonon and isotope scattering but none by electrons, and wave-like tunnelling between branches, on forces from r²SCAN+rVV10", "program": "The DFT code, phono3py 4.13 and FourPhonon 1.3, with our own scripts for the force constants", "known_error": "In our tests near 300 K, some in PBEsol, crystals that were too anharmonic for this method or had imaginary modes came out at 0.3 to 4 times the measured value."}, "notes": ["The crystal is taken as perfectly ordered, and any mixing of its elements on one kind of site, as in a solid solution, would usually lower the conductivity, and greatly if their masses differ widely.", "The supercells' electrons are smeared by 0.2 eV, which weakens any anomaly that comes from the Fermi surface.", "Wavevectors q are in the reciprocal axes of the conventional cell."], "caution": "Some of these results are doubtful; see the notes after them.", "structure": {"cell": {"a": 5.896, "c": 5.432}, "sites": [["Ag", "2e", 0.5, 0, 0], ["V", "1a", 0, 0, 0], ["Se", "4n", 0.2124, 0.2124, 0.2728]], "relaxed_in": "r²SCAN+rVV10", "starting_structure": "a calculated one from the Alexandria database"}, "values": {"conductivity_W_per_m_K": null}, "ground_state": {"method": "r²SCAN+rVV10", "program": "dft", "energy_above_hull_meV_per_atom": 119, "magnetic_order": "none"}, "notes_on_the_results": {"notes": ["The conductivity isn't settled, since at 300 K the calculated widths of its phonons are on average 15.5% of their frequencies, counting none as over 100%, and we trust this perturbation theory only up to 8%. Without four-phonon scattering, whose calculated rates are unsure once they are so high, the mean width would be 6.3%. The fitted force constants give no imaginary phonon.", "Much of the heat would pass by tunnelling between modes, which this method overestimates in a crystal of weakly bound layers, chains or molecules. The solution itself came to 0.53 W/(m K), as a mean over directions. That and the figures below may be far off, and count as no values. In our tests, crystals that were too anharmonic mostly came out at 0.4 to 0.9 times their measured conductivities, but CuI at 4 times. The force constants were fitted to the forces in 148 randomly displaced supercells, without the long-range forces of Born charges, which need a gap.", "By direction, the solution came to 0.69 W/(m K) in the plane of a and b, and 0.23 along c. The lowest isn't settled, since much of it is tunnelling between modes, which this method overestimates across weakly bound layers or chains.", "In r²SCAN+rVV10 the crystal has no gap, or one of under 0.1 eV. Heat that electrons carry, which is most of a good metal's, is left out, and so is their scattering of phonons. In our test, InAs, InSb and black phosphorus, whose calculated gaps are under 0.1 eV, came within 13% of their measured conductivities. Cu, TiC and θ-TaN came within 15% of the lattice's part in published calculations that have that scattering, but W was 4 times as high. Al was about 2 to 3.5 times as high as published even without it. TiN, HfN, TaC and NbC, which were checked for their high values, were 4 to 9 times as high as published lattice parts.", "The heat capacity is 1.45 MJ/(m³ K). In displacements as large as classical thermal motion's, the cubic forces are 22% of the harmonic ones. The strongest bonds set that figure, which says little of a loosely held atom. Over all the modes, most of which carry little heat, the phonons' widths are on average 15.5% of their frequencies, and would be 6.3% without four-phonon scattering. Four-phonon collisions make 40% of the scattering of those that carry the heat.", "Half of the heat is carried by phonons below 55 cm⁻¹, and nine tenths below 99, in a spectrum that reaches 369 and whose widest gap runs from 238 to 343. Half is carried by free paths of over 2.4 nm, in modes that hold 5.0% of the heat capacity. Half is carried by phonons that are faster than 1.9 km/s, and half by those that live longer than 1.2 ps. These medians follow whichever modes still carry the heat, so more scattering can raise them.", "By frequency, in steps of 20 cm⁻¹ from zero, the shares of the heat are 23, 13, 15, 24, 17 and 6%, with 3% above 120. By branch, counted from the lowest at each wavevector, the first 6 carry 7, 13, 8, 3, 15 and 29%, and the other 15 together 25%.", "These are the 8 modes with the largest shares of the heat on this mesh of 1,573 wavevectors, each with its number of equivalent wavevectors, its frequency, speed and lifetime, and their joint share: branch 2 at q = (2/11, 1/11, 1/13), ×16, 18 cm⁻¹, 2.5 km/s, 4.6 ps, 2.1%; branch 3 at q = (1/11, 0, 0), ×4, 17 cm⁻¹, 3.1 km/s, 6.0 ps, 1.7%; branch 3 at q = (1/11, 0, 1/13), ×8, 18 cm⁻¹, 2.8 km/s, 3.9 ps, 1.4%; branch 2 at q = (1/11, 0, 1/13), ×8, 10 cm⁻¹, 1.7 km/s, 8.8 ps, 1.2%; branch 2 at q = (1/11, 1/11, 1/13), ×8, 16 cm⁻¹, 1.9 km/s, 6.4 ps, 1.0%; branch 2 at q = (2/11, 1/11, 0), ×8, 17 cm⁻¹, 2.7 km/s, 3.6 ps, 1.0%; branch 2 at q = (3/11, 1/11, 1/13), ×16, 19 cm⁻¹, 2.2 km/s, 2.9 ps, 1.0%; branch 3 at q = (0, 0, 1/13), ×2, 11 cm⁻¹, 2.3 km/s, 12 ps, 0.8%. The modes nearest Γ also stand for the longer waves that the mesh misses, so their shares, and those of the lowest frequencies, depend on the mesh. The four-phonon rates are sampled at random, so the lifetime and share of a mode that is scattered mostly that way can be far off.", "It would be 62% higher without four-phonon scattering, the same with one isotope of each element, and 1% lower by relaxation times, which treat every collision as resisting the flow. Tunnelling between modes gives 31% of it, or 0.17 W/(m K), which is left out of the shares of the heat above. Our own correction for the longest sound waves, which phono3py's mesh samples poorly, gives 3% of the conductivity. In grains of 100 nm, whose walls scatter every phonon, it is 0.52 W/(m K), or 98% as much. That includes 0.17 W/(m K) of tunnelling, which was calculated again with the walls' scattering added to the modes' widths. Of the heat in those grains, tunnelling aside, half is carried below 63 cm⁻¹ and nine tenths below 99, and the lowest three branches carry 26%. Tunnelling isn't calculated again for the mean values without four-phonon scattering and with one isotope of each element, but is held at 0.17 W/(m K).", "By the fitted force constants, the lowest optical mode at Γ is 35 cm⁻¹, with 68% of its kinetic energy on Ag and 32% on Se; and the lowest mode of the waves that double the cell, at X, is 11 cm⁻¹, moving the atoms mostly perpendicular to c, with 71% of its kinetic energy on Se and 19% on Ag. Under 40 cm⁻¹ the fit can be off by tens of cm⁻¹, and can hide a weak instability. A mode can be low because its atoms are heavy, so these shares needn't show which atom is held most loosely.", "At 300 K its phonons are strongly damped. Heat then also shifts their frequencies, which is left out, and can change the value by a third or more.", "Its harmonic spectrum, by frozen waves, leaves it unsettled whether any mode is imaginary. The lowest came out at 9i cm⁻¹ at q = (1/2, 1/4, 0)."]}, "run_times": {"this_property": ["Drawing of randomly displaced supercells: 1 s on 4 vCPUs (AMD EPYC).", "r²SCAN+rVV10 single point, 152 runs: from 12 s (21 atoms, 30 k-points) to 97 s (35 atoms, 25 k-points) on 16 vCPUs, summing to 91 min.", "phono3py and FourPhonon, phonon Boltzmann transport with three-phonon scattering and randomly sampled four-phonon processes, after a fit of force constants to given forces (7 atoms, 1,573 three-phonon q-points): 3.6 min on 16 vCPUs (AMD EPYC).", "Together these used 25 vCPU-hours."]}}